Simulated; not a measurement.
{"formula": "Mo2Ir3Zn", "space_group": "P4/mmm", "property": "orbital make-up of the electronic states", "method": {"name": "r²SCAN, with Löwdin's projections of the states", "program": "our DFT code", "known_error": "In our tests on 61 crystals, our DFT code and VASP agreed within 0.05 eV on a centre and 1 point on a share nine times in ten, but another choice of orbitals often changes a share by 10 to 60% of itself, and typically moves a centre by 0.1 eV, or by 0.3 for an early metal's d and 0.7 for a metal's p."}, "notes": ["Our DFT code projects the states on free atoms' orbitals, made orthogonal by Löwdin's method, and our own script averages over energy, so counts and shares are approximate.", "A shell's centre is the mean energy of the middle 80% of its filled states, over all its element's atoms, and its marks are the means around their 10% and 90% points. Its count includes its share of the bonds, so a formally empty shell has one too.", "In our tests against measurement (in arXiv:1505.05245 and arXiv:2007.11150), r²SCAN put the d states of Zn and Cd 1.6 to 3.2 eV too high.", "Energies are from the Fermi level, and states are counted down to −12 eV, or −17 for Mo 4d and Zn 3d. A shell may have gaps between its marks, so its centre is a mean and needn't be a level. Weight in a distant band can pull a mark far out, and the centre too.", "Densities of states are of both spins, and are converged to about 5%, except beside narrow peaks and in dips. Those at the Fermi level are averaged over about 0.1 eV, so beside a steep edge they take in its tail.", "The rest of the states lies in shells that aren't named, such as most elements' outer s, or in no orbital, as between the atoms. Most metals' empty p shells aren't projected on, so their neighbours' counts and shares take in part of that weight.", "These states are calculated without spin–orbit coupling, which would split Ir 5d."], "structure": {"cell": {"a": 2.795, "c": 11.06}, "sites": [["Mo", "2g", 0, 0, 0.175], ["Ir", "1c", 0.5, 0.5, 0], ["Ir", "2h", 0.5, 0.5, 0.3387], ["Zn", "1b", 0, 0, 0.5]], "relaxed_in": "r²SCAN", "starting_structure": "a calculated one from the Alexandria database"}, "values": {"filled_shells": {"Mo 4d": {"electrons_per_atom": 5.1, "centre_eV": -3.05, "lower_mark_eV": -5.7, "upper_mark_eV": -0.6}, "Ir 5d": {"electrons_per_atom": 8.0, "centre_eV": -3.24, "lower_mark_eV": -5.7, "upper_mark_eV": -1.0}, "Zn 3d": {"electrons_per_atom": 9.9, "centre_eV": -7.21, "lower_mark_eV": -7.7, "upper_mark_eV": -5.9}}, "states_at_the_fermi_level_per_eV_per_atom": 0.49, "mean_states_per_eV_per_atom_in_ranges_from_the_fermi_level": {"−1.5 to 0 eV": 0.89, "−0.3 to 0 eV": 0.63, "0 to 0.3 eV": 0.41, "0 to 1.5 eV": 0.54}, "shares_at_the_fermi_level_percent": {"Ir 5d": 46, "Mo 4d": 43, "Zn 3d": 1, "the rest": 11}, "states_at_the_fermi_level_per_eV_per_atom_of_its_element": {"Mo 4d": 0.62, "Ir 5d": 0.45, "Zn 3d": 0.016}}, "ground_state": {"method": "r²SCAN", "program": "our DFT code", "energy_above_hull_meV_per_atom": 13, "magnetic_order": "none"}, "notes_on_the_results": {"notes": ["Within 1.5 eV of the Fermi level the density of states, per eV and atom and averaged over about 0.1 eV, is highest (1.14) at the lower end of that range. Within 1.5 eV of the Fermi level it is lowest (0.33) at +0.45 eV."]}, "run_times": {"this_property": ["Our DFT code, r²SCAN single point with density of states (6 atoms, 676 k-points, 3,174-point k-mesh for the density of states): 38 s on 4 vCPUs (AMD EPYC)."]}}